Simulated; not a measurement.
{"material": "amorphous W₅₀Ni₂₅P₂₅", "nominal_atomic_percent": {"Ni": 25.0, "P": 25.0, "W": 50.0}, "how_its_cells_were_made": "The learned potential PET-MAD-S 1.6 cooled 6 melts of about 96 atoms (starting temperature 2500 to 2700 K) at 27 to 30 K/ps, with its pressure corrected to DFT's, to 45% of their starting temperature, and then to 300 K in a few ps. VASP, in r²SCAN at one k-point, without spin, then relaxed each glass's atoms and volume at 0 K. So fast a quench leaves more disorder than a real glass has, and the composition may really crystallise or unmix.", "cell": "Number 5 of 6. One cell's values scatter about the glass's.", "atoms_in_the_cell": {"Ni": 24, "P": 24, "W": 48}, "structure": {"method": "A learned potential's quench, relaxed in r²SCAN by VASP.", "cubic_cell_side_angstrom": 10.964, "positions_angstrom": {"Ni": [[9.58, 4.64, 4.1], [8.7, 10.91, 1.35], [10.1, 8.63, 8.97], [0.78, 3.3, 9.3], [4.03, 3.67, 0.1], [4.89, 1.68, 3.88], [8.6, 6.79, 4.5], [0.03, 0.02, 3.46], [1.71, 1.72, 7.45], [9.22, 6.69, 7.76], [10.68, 9.63, 0.29], [6.38, 6.89, 8.72], [9.42, 4.13, 8.35], [6.42, 4.66, 0.24], [2.88, 7.09, 10.7], [3.85, 7.08, 8.27], [4.32, 8.96, 9.94], [9.06, 7.69, 0.83], [1.15, 8.94, 2.57], [8.27, 9.47, 10.35], [9.78, 2.39, 10.36], [4.6, 2.07, 7.33], [9.33, 3.13, 6.08], [3.01, 9.3, 7.66]], "P": [[7.74, 3.66, 9.69], [2.14, 2.6, 10.95], [0.14, 5.39, 8.95], [5.3, 7.69, 2.6], [1.54, 10.61, 1.09], [9.74, 5.24, 6.23], [7.29, 4.99, 4.37], [6.48, 9.07, 9.28], [10.31, 4.23, 2.1], [1.89, 7.01, 1.68], [2.81, 0.24, 8.61], [9.66, 0.02, 9.74], [3.81, 4.73, 3.91], [4.82, 6.02, 10.19], [1.11, 0.71, 5.47], [9.23, 1.28, 3.05], [8.46, 7.08, 9.84], [7.13, 7.25, 6.7], [5.3, 2.25, 9.8], [3.6, 7.82, 6.16], [3.09, 3.49, 7.55], [9.86, 9.19, 2.26], [4.74, 0.05, 2.36], [9.53, 8.75, 6.89]], "W": [[10.19, 8.88, 4.61], [2.98, 2.87, 2.39], [7.52, 1.15, 10.2], [2.5, 0.38, 3.26], [5.67, 6.78, 4.84], [7.33, 4.9, 6.85], [0.91, 0.79, 9.97], [6.25, 0.6, 5.91], [2.76, 2.65, 5.17], [1.26, 7.29, 7.75], [10.55, 6.65, 2.55], [7.63, 9.13, 5.35], [2.98, 7.2, 3.85], [1.4, 4.71, 3.66], [1.4, 4.79, 0.7], [5.75, 1.93, 1.25], [0.14, 2.51, 4.29], [10.07, 1.62, 7.89], [0.3, 7.07, 10.6], [8.01, 5.65, 2.12], [5.32, 3.73, 5.6], [5.55, 9.03, 7.0], [1.84, 9.23, 5.16], [3.64, 0.52, 0.03], [2.59, 5.16, 9.15], [4.12, 5.8, 1.63], [8.21, 2.8, 1.4], [0.29, 2.11, 1.57], [8.08, 10.57, 7.82], [4.83, 9.55, 4.27], [3.18, 5.48, 6.14], [5.78, 4.01, 2.74], [0.45, 6.68, 5.3], [7.53, 2.54, 4.34], [7.03, 0.1, 3.28], [9.17, 0.57, 5.56], [0.45, 10.24, 7.3], [3.62, 0.17, 5.99], [0.85, 4.21, 6.81], [6.41, 7.5, 0.41], [5.27, 4.35, 8.51], [7.25, 2.34, 7.59], [7.59, 8.49, 2.78], [6.14, 10.21, 0.55], [9.41, 5.08, 10.94], [3.55, 9.06, 1.44], [1.77, 9.16, 9.78], [5.24, 0.12, 8.72]]}}, "density": {"method": "The volume that VASP's r²SCAN gave after the learned potential's quench.", "known_error": "Against 31 measured amorphous metals it was 3% high on average, and its root-mean-square error in a change was 9%.", "g_per_cm3": 13.8}, "resistivity": {"method": "Calculated by the Kubo–Greenwood formula, in r²SCAN without spin, by our plane-wave PAW DFT code, at 500 eV on a shifted 3×3×3 mesh. The formula's delta function is broadened to a half-width of 0.1 eV at 1/e of its height. The conductivity is averaged over the axes. The structure is VASP's relaxed one, with no thermal motion, so the temperature enters only by the Fermi function. Spin–orbit coupling, localisation beyond the cell, and a real sample's impurities, voids and surfaces are left out.", "known_error": "It narrowly missed our bar on 93 measured amorphous metals with under 40% of Mn, Fe and Co. It was about 10% low on average, and the root-mean-square error of the logarithm was 26% (32% among films), against 53% for one constant. By a split made afterwards, the 71 that are based on transition metals give 21% against 28%, with 83% of clearly different pairs in the right order, where our bar is 85%. All ten that measure over 300 µΩ cm came out at 0.4 to 0.7 of that. Only one of the 93 held nitrogen, and none was a boride or phosphide of an early transition metal.", "cautions": ["Some of these results are doubtful; see the notes after them."], "at_300_k_microohm_cm": 163.0, "at_other_broadenings_microohm_cm": {"0.05 eV": 175.0, "0.2 eV": 173.0, "0.4 eV": 170.0}, "notes_on_the_results": {"cautions": ["In this cell, the program found no broadening at which the conductivity is level at 300 K.", "Among the checked alloys that were calculated at 100 to 200 µΩ cm, one constant did as well as this method (22%), so a small difference from another such alloy may not be real."]}}, "density_of_states": {"method": "Our sums over the same levels, in r²SCAN without spin, by our plane-wave PAW DFT code, each broadened by exp(−x²/s²) with s = 0.15 eV, and counting both spins.", "known_error": "It wasn't checked against measurements. A measured Sommerfeld coefficient is larger than the bare one, by the electrons' coupling to vibrations and spins.", "at_the_fermi_level_per_ev_and_atom": 0.58}, "run_times": ["r²SCAN ground state and Kubo–Greenwood sums in our DFT code (96 atoms): 176 s on 16 vCPUs (AMD EPYC)."]}